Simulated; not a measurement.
{"material": "amorphous SiO₂/largely crystalline HfO₂ with an oxide layer of 75% Ba and 25% Tb", "family": "dipole layers between amorphous silica and largely crystalline hafnia", "design": {"dopant": "Tb", "codopant": "Ba", "share": 75}, "added_cations_1e14_per_cm2": {"Ba": 5.44, "Tb": 1.81}, "method": "Learned potentials made this structure. NEP89 quenched the two films, and PET-MAD relaxed them, and then, with every mass set to 25 u, melted the middle of the stack at 5000 K, held it at 3200 K for 4.5 ps, cooled it to 1400 K in 9 ps and then to 100 K, and relaxed it. r²SCAN in our DFT code at 500 eV (PAW, Γ point, dipole correction) then relaxed it for up to 12 steps, towards 0.12 eV/Å. Atoms tagged 0 stayed where the potentials put them, and those tagged 2 moved as one body. The undoped stacks' and crystalline oxides' values were calculated beforehand in our DFT code, with the same PAW files. A threshold shift is the vacuum step of a blank, which is the same stack with a layer of HfO₂, less this stack's. The learned potential is poor for open 4f shells, so it melted Y in place of Tb, and only the DFT relaxation tells the two apart. There Tb is trivalent, with its 4f electrons held in the core, so their levels are left out of the gap.", "check_against_measurements": "This method missed its check: for six elements, differences between mean shifts were 0.32 V off, where 0.25 was allowed and predicting no change gives 0.44. That supports a large change's direction, and not its size. The other quantities are unchecked. No measured shift was compared for Ba. No measured shift was compared for Tb.", "limits": "There is no silicon channel, gate metal or fixed charge, and the layer was put at the interface by hand. The potentials have no explicit long-range electrostatics. PET-MAD's energies favour large dipoles more than r²SCAN's do, so it probably exaggerates differences between layers. The slab's free faces can set its gap. The melt's height is fixed by an assumed volume for each oxide, which the added thickness mostly repeats.", "note": "This is one small glass. Its step scatters from glass to glass by 0.6 to 1.2 V, depending on the layer, so only the mean of many is a prediction. A state's shares are as our DFT code divides it among the atoms, and another division would give other shares.", "caution": "Some of these results are doubtful; see the notes after them.", "zero_of_the_shifts": "The blank only adds HfO₂ to HfO₂, which should shift nothing, yet its vacuum step lies 0.26 ± 0.05 V from that of the stack with no layer, for an unknown cause. So the zero of these shifts is unsure by about that much, and those from the blank were mostly more negative than the measured ones.", "threshold_shift_of_all_cells_V": {"mean": -1.059, "standard_error": 0.084, "cells": 127, "mean_from_the_stack_with_no_layer": -0.798}, "r2SCAN": {"vacuum_step_hafnia_less_silica_eV": -0.703, "slab_gap_eV": 4.374, "highest_filled_state_shares": {"O": 0.95, "Si": 0.02, "Hf": 0.01, "Tb": 0.01, "Ba": 0.02}, "lowest_empty_state_shares": {"O": 0.39, "Si": 0.0, "Hf": 0.61, "Tb": 0.0, "Ba": 0.0}, "threshold_shift_V": -1.088, "largest_force_left_eV_per_angstrom": 0.082, "dopants": {"Ba": {"effective_coordination_number": 5.77, "oxygen_bond_angstrom": 2.74, "share_of_its_oxygens_on_Si": 0.59, "share_of_its_oxygens_on_Hf": 0.53}, "Tb": {"effective_coordination_number": 4.84, "oxygen_bond_angstrom": 2.225, "share_of_its_oxygens_on_Si": 0.9, "share_of_its_oxygens_on_Hf": 0.2}}, "Si_O_Si_bridges": 39, "oxygens_on_one_Si": 18, "O_O_bonds": 0}, "structure_from_the_learned_potentials": {"cell_angstrom": [10.5, 10.5, 30.0], "elements": "O O Si O Si O Si O O O O Si O Si O O Si O O O O O O Si O O O O Si O O O Si Si Si O O Si O O Si O Si O O Si Si O O Si O Si Si O Si Si O O O O O O O O O O O Si O O Si Si Hf O O Hf O Hf Hf O O O O O O Hf O Hf O O O O O Hf Hf O Hf Hf O O Hf Hf O O Hf Hf Hf O O Hf O Hf O O O O O O Hf Hf O O O Hf O Hf O O O O O O O O O O O O Hf O O O Hf Hf Tb O O Tb Ba O O Ba Ba O O Ba Ba Ba O O O", "tags": "11100011000100101010111111001111011110100100110001010000101110011011010122222211221222221121222212211121121121211122221212121121112111112112112111111111111111111", "positions_angstrom": [[7.924, 1.598, 16.344], [3.152, 4.824, 10.149], [2.604, 3.71, 11.163], [10.055, 2.446, 9.189], [4.059, 4.326, 6.239], [10.076, 6.903, 8.031], [0.872, 3.912, 15.136], [8.085, 9.722, 15.073], [9.13, 8.247, 6.152], [6.52, 6.773, 7.994], [8.006, 0.011, 6.084], [5.054, 7.917, 11.624], [5.602, 4.932, 6.173], [1.937, 6.441, 5.931], [1.746, 6.726, 9.675], [5.473, 0.71, 6.821], [5.162, 4.793, 12.088], [7.048, 4.171, 8.226], [7.56, 2.776, 10.608], [9.766, 10.467, 7.937], [9.394, 0.2, 10.358], [5.534, 7.991, 10.075], [3.508, 8.488, 11.627], [3.905, 1.568, 9.51], [5.27, 2.4, 9.356], [8.794, 6.718, 12.41], [3.003, 5.303, 5.393], [2.064, 6.485, 7.556], [0.019, 9.719, 11.085], [10.086, 0.976, 15.387], [1.043, 4.4, 8.6], [4.919, 6.416, 12.282], [3.913, 1.186, 6.665], [9.202, 6.842, 10.842], [6.502, 3.501, 9.665], [6.032, 8.791, 12.567], [1.291, 2.928, 13.939], [9.46, 9.825, 6.447], [5.758, 4.67, 10.557], [7.665, 1.368, 8.278], [1.809, 9.397, 6.188], [8.046, 7.509, 9.926], [6.841, 5.403, 7.17], [6.835, 9.361, 8.197], [0.104, 9.884, 12.676], [0.038, 3.945, 9.78], [6.793, 7.977, 9.053], [0.389, 10.054, 5.663], [3.007, 0.001, 5.956], [3.003, 10.021, 11.259], [3.948, 2.685, 5.947], [2.43, 5.271, 8.787], [1.074, 7.456, 8.391], [0.328, 6.162, 5.626], [9.141, 1.09, 8.953], [9.542, 6.713, 6.504], [1.554, 9.975, 10.509], [3.537, 4.511, 7.72], [4.177, 0.13, 10.25], [3.043, 0.369, 12.601], [9.574, 5.258, 10.283], [3.166, 1.264, 8.111], [1.465, 8.93, 7.751], [0.945, 3.781, 11.181], [6.131, 4.076, 13.119], [2.218, 7.992, 5.426], [10.311, 8.08, 10.738], [8.487, 0.784, 14.982], [8.254, 5.712, 6.391], [2.866, 2.259, 10.522], [6.946, 0.243, 7.327], [2.992, 9.603, 16.008], [9.822, 8.81, 24.17], [2.818, 2.312, 22.601], [8.067, 4.716, 24.596], [8.07, 0.902, 23.081], [9.816, 2.314, 22.598], [4.569, 0.902, 23.084], [4.646, 5.278, 19.085], [9.712, 3.89, 15.358], [2.818, 7.56, 22.585], [1.07, 9.954, 24.602], [9.42, 6.325, 18.901], [8.073, 9.958, 24.602], [9.82, 5.033, 22.782], [6.32, 8.811, 24.174], [6.318, 10.287, 22.792], [1.071, 6.148, 23.064], [6.444, 6.447, 18.845], [10.168, 1.256, 18.522], [4.566, 9.958, 24.607], [4.758, 8.976, 20.784], [9.825, 7.56, 22.582], [2.82, 3.566, 24.183], [6.319, 3.569, 24.178], [8.067, 2.272, 24.554], [2.532, 2.523, 20.496], [9.818, 3.566, 24.18], [9.821, 10.287, 22.786], [5.579, 8.834, 18.366], [4.368, 10.314, 19.292], [7.943, 5.009, 19.393], [4.571, 2.27, 24.558], [3.275, 3.913, 19.272], [6.35, 7.802, 20.43], [1.07, 0.901, 23.08], [9.76, 2.418, 20.334], [1.11, 6.778, 20.825], [1.069, 7.512, 24.54], [9.693, 7.623, 20.368], [1.07, 4.71, 24.598], [9.699, 2.498, 16.862], [2.863, 1.338, 18.903], [2.714, 9.709, 17.634], [6.32, 5.034, 22.776], [8.072, 7.518, 24.536], [6.315, 2.313, 22.598], [2.821, 5.03, 22.784], [2.941, 7.666, 20.534], [8.07, 6.151, 23.062], [1.412, 5.418, 15.149], [4.571, 4.715, 24.598], [9.157, 3.625, 18.461], [2.819, 8.809, 24.172], [0.966, 1.077, 20.846], [5.311, 7.328, 16.936], [1.065, 2.267, 24.555], [4.619, 6.308, 20.938], [7.988, 1.465, 13.637], [8.149, 3.612, 20.807], [6.322, 7.563, 22.584], [4.112, 8.428, 15.808], [0.859, 3.615, 20.35], [1.241, 3.147, 16.609], [8.102, 1.098, 20.86], [6.126, 3.846, 19.292], [4.573, 7.517, 24.536], [7.975, 6.336, 20.991], [6.45, 2.172, 20.443], [2.819, 10.285, 22.789], [2.473, 9.521, 20.174], [4.533, 1.34, 20.948], [4.57, 6.149, 23.063], [1.217, 10.435, 18.937], [1.409, 0.699, 14.041], [3.35, 0.611, 15.485], [5.938, 1.016, 18.843], [7.528, 8.017, 13.912], [1.656, 7.3, 13.474], [3.666, 4.009, 12.368], [4.7, 5.389, 17.079], [4.014, 2.702, 16.732], [1.157, 5.457, 18.071], [8.004, 8.802, 20.255], [10.46, 8.927, 19.054], [8.698, 3.798, 12.796], [5.771, 1.329, 12.488], [7.988, 9.898, 17.9], [1.684, 9.189, 15.142], [3.323, 6.869, 18.754], [6.813, 7.272, 15.755]]}, "structure_after_r2SCAN": {"cell_angstrom": [10.5, 10.5, 30.0], "elements": "O O Si O Si O Si O O O O Si O Si O O Si O O O O O O Si O O O O Si O O O Si Si Si O O Si O O Si O Si O O Si Si O O Si O Si Si O Si Si O O O O O O O O O O O Si O O Si Si Hf O O Hf O Hf Hf O O O O O O Hf O Hf O O O O O Hf Hf O Hf Hf O O Hf Hf O O Hf Hf Hf O O Hf O Hf O O O O O O Hf Hf O O O Hf O Hf O O O O O O O O O O O O Hf O O O Hf Hf Tb O O Tb Ba O O Ba Ba O O Ba Ba Ba O O O", "tags": "11100011000100101010111111001111011110100100110001010000101110011011010122222211221222221121222212211121121121211122221212121121112111112112112111111111111111111", "positions_angstrom": [[7.875, 1.462, 16.152], [3.148, 4.791, 10.131], [2.602, 3.7, 11.171], [10.055, 2.446, 9.189], [4.059, 4.326, 6.239], [10.076, 6.903, 8.031], [0.922, 3.69, 15.022], [8.006, 9.587, 14.931], [9.13, 8.247, 6.152], [6.52, 6.773, 7.994], [8.006, 0.011, 6.084], [5.042, 7.892, 11.573], [5.602, 4.932, 6.173], [1.937, 6.441, 5.931], [1.769, 6.709, 9.664], [5.473, 0.71, 6.821], [5.162, 4.765, 12.074], [7.048, 4.171, 8.226], [7.558, 2.755, 10.574], [9.766, 10.467, 7.937], [9.394, 0.18, 10.337], [5.508, 7.975, 10.03], [3.485, 8.412, 11.544], [3.91, 1.547, 9.507], [5.28, 2.364, 9.331], [8.88, 6.66, 12.334], [3.003, 5.303, 5.393], [2.064, 6.485, 7.556], [0.027, 9.664, 11.002], [10.04, 0.784, 15.239], [1.055, 4.38, 8.566], [4.974, 6.402, 12.265], [3.913, 1.186, 6.665], [9.236, 6.811, 10.766], [6.494, 3.481, 9.643], [6.007, 8.792, 12.497], [1.335, 2.754, 13.788], [9.46, 9.825, 6.447], [5.731, 4.634, 10.536], [7.665, 1.368, 8.278], [1.809, 9.397, 6.188], [8.017, 7.485, 9.943], [6.841, 5.403, 7.17], [6.835, 9.361, 8.197], [0.099, 9.763, 12.587], [0.051, 3.937, 9.745], [6.793, 7.977, 9.053], [0.389, 10.054, 5.663], [3.007, 0.001, 5.956], [2.998, 9.95, 11.186], [3.948, 2.685, 5.947], [2.429, 5.265, 8.78], [1.074, 7.456, 8.391], [0.328, 6.162, 5.626], [9.141, 1.09, 8.953], [9.542, 6.713, 6.504], [1.556, 9.95, 10.428], [3.537, 4.511, 7.72], [4.17, 0.08, 10.188], [3.072, 0.272, 12.535], [9.58, 5.237, 10.204], [3.166, 1.264, 8.111], [1.465, 8.93, 7.751], [0.949, 3.777, 11.149], [6.133, 4.028, 13.08], [2.218, 7.992, 5.426], [10.32, 8.059, 10.546], [8.451, 0.634, 14.814], [8.254, 5.712, 6.391], [2.923, 2.242, 10.568], [6.946, 0.243, 7.327], [2.922, 9.318, 15.879], [9.712, 8.541, 23.95], [2.708, 2.044, 22.382], [7.957, 4.448, 24.377], [7.961, 0.634, 22.862], [9.707, 2.046, 22.379], [4.459, 0.634, 22.865], [4.55, 5.025, 18.878], [9.761, 3.736, 15.226], [2.709, 7.292, 22.365], [0.96, 9.686, 24.382], [9.303, 6.086, 18.679], [7.963, 9.69, 24.383], [9.711, 4.764, 22.563], [6.211, 8.543, 23.954], [6.209, 10.019, 22.573], [0.962, 5.88, 22.845], [6.338, 6.198, 18.626], [10.08, 1.015, 18.323], [4.457, 9.689, 24.388], [4.648, 8.714, 20.567], [9.715, 7.292, 22.363], [2.711, 3.297, 23.963], [6.21, 3.3, 23.958], [7.958, 2.004, 24.334], [2.438, 2.247, 20.287], [9.709, 3.298, 23.961], [9.712, 10.018, 22.567], [5.485, 8.588, 18.139], [4.259, 10.039, 19.074], [7.836, 4.754, 19.184], [4.462, 2.002, 24.339], [3.198, 3.655, 19.106], [6.245, 7.545, 20.222], [0.96, 0.633, 22.861], [9.659, 2.168, 20.134], [1.002, 6.516, 20.596], [0.96, 7.244, 24.321], [9.584, 7.365, 20.146], [0.961, 4.442, 24.379], [9.665, 2.295, 16.698], [2.752, 1.082, 18.684], [2.681, 9.404, 17.503], [6.21, 4.765, 22.557], [7.963, 7.25, 24.316], [6.206, 2.045, 22.378], [2.712, 4.762, 22.565], [2.832, 7.408, 20.322], [7.961, 5.883, 22.843], [1.506, 5.176, 15.104], [4.462, 4.446, 24.379], [9.085, 3.398, 18.28], [2.71, 8.541, 23.953], [0.859, 0.806, 20.629], [5.225, 7.059, 16.744], [0.956, 1.999, 24.336], [4.518, 6.049, 20.723], [8.005, 1.339, 13.464], [8.038, 3.357, 20.599], [6.212, 7.295, 22.364], [3.967, 8.09, 15.584], [0.765, 3.343, 20.148], [1.234, 2.858, 16.46], [7.991, 0.84, 20.626], [6.027, 3.586, 19.071], [4.464, 7.249, 24.316], [7.867, 6.073, 20.771], [6.341, 1.917, 20.228], [2.71, 10.017, 22.569], [2.361, 9.264, 19.992], [4.423, 1.084, 20.73], [4.461, 5.881, 22.844], [1.118, 10.177, 18.749], [1.406, 0.509, 13.968], [3.338, 0.313, 15.388], [5.818, 0.774, 18.622], [7.511, 7.869, 13.783], [1.9, 7.043, 13.474], [3.632, 4.079, 12.379], [4.625, 5.119, 16.878], [4.008, 2.429, 16.64], [1.07, 5.199, 17.922], [7.893, 8.54, 20.049], [10.346, 8.683, 18.846], [8.693, 3.742, 12.753], [5.812, 1.204, 12.339], [7.891, 9.699, 17.719], [1.569, 8.974, 15.06], [3.241, 6.622, 18.54], [6.748, 7.056, 15.592]]}, "notes_on_the_results": {"known_limit": "Where our DFT code holds a lanthanide's 4f shell in the core, it uses pslibrary's PAW files with an added f projector. That projector was set by agreement with VASP, so a repeat in VASP isn't wholly independent. "}, "run_times": ["melt and quench of 2 cells with the learned potential PET-MAD, 64 runs (161 atoms): 2,252 to 5,806 s each on 4 vCPUs (AMD EPYC, Intel Xeon).", "r²SCAN relaxation in our DFT code, 127 runs (161 atoms): 147 to 1,047 s each on 16 vCPUs (AMD EPYC, Intel Xeon).", "HSE06 single point in our DFT code, 4 runs (161 atoms): 501 to 868 s each on 16 vCPUs (AMD EPYC, Intel Xeon)."]}